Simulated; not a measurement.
{"formula": "Pr2TeS2", "space_group": "P-3m1", "property": "orbital make-up of the electronic states", "method": {"name": "r²SCAN+rVV10, with Löwdin's projections of the states", "program": "our DFT code", "known_error": "In our tests on 61 crystals, our DFT code and VASP agreed within 0.05 eV on a centre and 1 point on a share nine times in ten, but another choice of orbitals often changes a share by 10 to 60% of itself, and typically moves a centre by 0.1 eV, or by 0.3 for an early metal's d and 0.7 for a metal's p."}, "notes": ["Our DFT code projects the states on free atoms' orbitals, made orthogonal by Löwdin's method, and our own script averages over energy, so counts and shares are approximate.", "A shell's centre is the mean energy of the middle 80% of its filled states, over all its element's atoms, and its marks are the means around their 10% and 90% points. Its count includes its share of the bonds, so a formally empty shell has one too.", "Energies are from the valence-band top, and states are counted down to −17 eV. A shell may have gaps between its marks, so its centre is a mean and needn't be a level. Weight in a distant band can pull a mark far out, and the centre too.", "The shares of the highest filled and the lowest empty state are means over any states that are degenerate with them. Those within 0.3 eV can differ, since a flatter band nearby can outweigh that state.", "The rest of the states lies in shells that aren't named, such as most elements' outer s, or in no orbital, as between the atoms. Most metals' empty p shells aren't projected on, so their neighbours' counts and shares take in part of that weight.", "The d shell of Pr is wide enough to take in part of the neighbours' states, so its weight in the filled states can be too high.", "These states are calculated without spin–orbit coupling, which would split Te 5p.", "The remaining notes are on the crystal's structure and ground state.", "Pr is calculated as trivalent, with its 4f electrons held in the core, so their moment and levels are left out. Its PAW file is pslibrary's, regenerated with an added f projector that was set by agreement with VASP.", "The gap in r²SCAN+rVV10 is typically 20 to 30% too narrow, by our tests.", "The ground state's values with spin–orbit coupling are our DFT code's without it, plus the changes that VASP finds in r²SCAN, since our DFT code can't add it with our PAW files that hold 4f electrons in the core."], "structure": {"cell": {"a": 4.671, "c": 7.784}, "sites": [["Pr", "2d", "1/3", "2/3", 0.2658], ["Te", "1a", 0, 0, 0], ["S", "2d", "1/3", "2/3", 0.6356]], "relaxed_in": "r²SCAN+rVV10", "starting_structure": "a calculated one, made by putting other elements into a structure from the Materials Project or the Crystallography Open Database and relaxing it with the learned potential PET-OMat"}, "values": {"filled_shells": {"Pr 5d": {"electrons_per_atom": 1.8, "centre_eV": null, "lower_mark_eV": null, "upper_mark_eV": -1.1}, "Te 5s": {"electrons_per_atom": 1.7, "centre_eV": -10.03, "lower_mark_eV": -10.1, "upper_mark_eV": -9.9}, "Te 5p": {"electrons_per_atom": 4.7, "centre_eV": -1.51, "lower_mark_eV": -3.0, "upper_mark_eV": -0.6}, "S 3p": {"electrons_per_atom": 4.7, "centre_eV": -2.31, "lower_mark_eV": -3.4, "upper_mark_eV": -0.9}}, "shares_within_0.3_eV_of_the_valence_band_top_percent": {"Te 5p": 46, "S 3p": 46, "Pr 5d": 5, "the rest": 2}, "shares_within_0.3_eV_of_the_conduction_band_bottom_percent": {"Pr 5d": 88, "S 3p": 4, "Te 5s": 1, "Te 5p": 1, "the rest": 6}, "shares_of_the_highest_filled_state_percent": {"S 3p": 58, "Te 5p": 37, "Pr 5d": 3, "the rest": 2}, "shares_of_the_lowest_empty_state_percent": {"Pr 5d": 90, "S 3p": 2, "Te 5s": 2, "the rest": 5}}, "ground_state": {"method": "r²SCAN+rVV10", "program": "our DFT code", "energy_above_hull_meV_per_atom": 0, "magnetic_order_without_4f_moments": "none"}, "notes_on_the_results": {"notes": ["Part of Pr 5d lies far down, among the s bands, which pull its lower mark down to −9.9 eV, and can pull its centre too, which comes out at −3.00 eV, so neither is given as a value."]}, "run_times": {"this_property": ["Our DFT code, r²SCAN+rVV10 single point with density of states (5 atoms, 144 k-points, 1,372-point k-mesh for the density of states): 8 s on 16 vCPUs (Intel Xeon)."]}}